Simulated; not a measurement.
{"formula": "TiTe2", "space_group": "P6_3mc", "property": "one free layer's structure and bands, and the energy to peel it off the crystal", "method": {"name": "r²SCAN+rVV10", "program": "dft", "known_error": "In our tests its exfoliation energies lay within the wide scatter of measurements for three crystals and 35% under the one measurement for a fourth, and of gapless layers only graphene has been compared, whose work function it put 0.3 eV too low."}, "notes": ["The layer's values leave out spin–orbit coupling.", "The shortest contact between the crystal's layers is Te–Te.", "The layer was relaxed with about 14 Å of vacuum between its images, keeping its symmetry, and wasn't tested for distortions or unstable vibrations. Its cell is converged to about 0.3% by its stress, with any steps made between relaxations in fixed cells.", "The space group and the ground state are the bulk crystal's, as are the sizes of the errors in the later notes, though their warnings about the method hold for the layer too."], "caution": "The crystal's structure or ground state is in some doubt; see the notes after the results.", "structure": {"free_layer": {"layer_group_in_its_standard_setting": "p-3m1", "cell": {"a": 3.762, "b": 3.762, "gamma": 120.0}, "columns": ["element", "x", "y", "height_Å"], "atoms": [["Ti", 0.0, 0.0, 0.0], ["Te", 0.6667, 0.3333, -1.715], ["Te", 0.3333, 0.6667, 1.715]], "relaxed_in": "r²SCAN+rVV10"}, "bulk_crystal": {"cell": {"a": 3.771, "c": 13.559}, "sites": [["Ti", "2b", "1/3", "2/3", 0], ["Te", "2a", 0, 0, 0.1264], ["Te", "2b", "1/3", "2/3", 0.3745]], "relaxed_in": "r²SCAN+rVV10", "starting_structure": "a calculated one from the Open Quantum Materials Database"}}, "values": {"exfoliation_energy_meV_per_Å2": 20.8, "exfoliation_energy_meV_per_atom": 86, "layer_band_gap_eV": 0.0, "layer_states_at_fermi_level_per_eV_per_atom": 0.44, "layer_work_function_eV": 4.95, "layer_magnetic_order": "none", "layer_thickness_between_outermost_nuclei_Å": 3.43, "layer_strain_when_freed_percent": -0.2, "layer_spacing_in_the_crystal_Å": 6.78, "shortest_contact_between_layers_Å": 4.01}, "ground_state": {"method": "r²SCAN+rVV10", "program": "dft", "energy_above_hull_meV_per_atom": 7, "magnetic_order": "none"}, "notes_on_the_results": {"notes": ["The remaining notes are on the crystal's structure and ground state.", "The crystal lies 7 meV per atom above another structure of this formula, in space group P-3m1."]}, "run_times": {"this_property": ["r²SCAN+rVV10 single point, 5 runs: from 9 s (3 atoms, 225 k-points, cell with vacuum) to 21 s (3 atoms, 225 k-points, spin-polarised, cell with vacuum) on 4 vCPUs (AMD EPYC), summing to 80 s.", "r²SCAN+rVV10 single point (6 atoms, 1,125 k-points): 40 s on 16 vCPUs (AMD EPYC).", "r²SCAN+rVV10 relaxation in a fixed cell, 3 runs (3 atoms, 225 k-points, cell with vacuum): from 10 s (4 steps) to 11 s (3 steps) on 4 vCPUs (AMD EPYC), summing to 31 s.", "r²SCAN+rVV10 single point with band energies (3 atoms, 225 k-points, bands at 115 k-points, cell with vacuum): 24 s on 4 vCPUs (AMD EPYC).", "Together these used 20 vCPU-minutes."]}}